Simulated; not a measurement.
{"fragment": "CH3NCH2", "formula": "C2H5N", "face": "TiSi(210)", "about": "Part of a network of reactions for the thermal atomic layer deposition of TiSi on itself. The slab was cut from the crystal at rev-vdW-DF2's lattice (a = 6.520, b = 3.632, c = 4.994 Å), and is 8.2 Å thick, with its lowest 56% of atoms held and Si outermost. In rev-vdW-DF2 it had the lowest surface energy of 38 endings of 9 low-index faces that aren't polar, each in its smallest cell, at chemical potentials midway between those of the film's equilibria with its two neighbouring solids. In rev-vdW-DF2's tests of this slab with Cl, CO and an adatom, a finer k-mesh than the energies' moved an energy of adsorption by up to 0.005 eV (0.3%), a wider cell (where the site was the same) by 0.006 eV (0.4%), and more held layers by 0.03 eV (1.6%), where the percentages are of those energies' mean size.", "method": "Plane-wave PAW DFT. rev-vdW-DF2 made the structures and vibrations, from starts that learned potentials proposed, and r²SCAN+rVV10, optB88-vdW and RPBE are single points on those structures. optB88-vdW is close kin to rev-vdW-DF2, so their agreement shows little, and RPBE has no dispersion, so it binds large fragments too weakly. A star marks what is adsorbed. Each fragment is alone in its cell on a clean face, where a film that grows is crowded and rough. Energies are electronic, with no zero-point energy unless they say so. The slab is Ti32Si32, with its lowest 36 atoms held, in a cell of 0.97 nm² by 25 Å, with a dipole correction. Its k-mesh is 2×2 shifted for structures and 3×3 shifted for energies, which are extrapolated from a Gaussian smearing of 0.2 eV. Each energy had a search for lower electronic states. rev-vdW-DF2's also tested for a magnet, and the other methods have spin only where it found one. Free molecules and solids were relaxed in rev-vdW-DF2 too, in cells and meshes of their own, and each method has one cutoff for them and the slab. Atoms count as bonded within 1.22 times the sum of their covalent radii plus 0.1 Å, and hollows of different stacking aren't told apart. Wavenumbers are with the slab held still, so by the reduced mass the stretch of a bond to one of its atoms is too low, by up to about half where that atom is much the lighter.", "search": "The learned potential PET-MAD relaxed 112 starts, which were made by docking it at random sites. It then tried 64 changes to the lowest. Another learned potential relaxed 144 more starts. DFT relaxed 5 of the proposed structures.", "known_errors": ["Against 9 binding energies of H, O and small molecules on Ru, Rh and Ir, derived from measurements, the mean absolute error was 0.33 eV (29% of the mean size) in rev-vdW-DF2, 0.49 (43%) in r²SCAN+rVV10, 0.33 (29%) in optB88-vdW and 0.29 (25%) in RPBE. In rev-vdW-DF2, all of them were too strong. RPBE's error is mostly that of NH₃ and two alkanes, which it binds too weakly or not at all. In rev-vdW-DF2, 7 differences between them of over 0.2 eV (0.61 on average) were 25% off, and 100% had the right sign. So rev-vdW-DF2 missed our pass mark (0.2 eV and 25%, with differences under 50% off and 85% right in sign). Trends between faces are barely tested. No measured case had a halogen, a precursor or a large ligand, or was on Mo or a compound.", "A random 75 early fragments were searched again, about three times as hard and from another seed. In rev-vdW-DF2 that found a state over 0.1 eV lower (3% of a mean formation energy) in 6 of them, by at most 0.8 eV. The larger ones among them had had about 50 to 65 starts on PET-MAD, where later ones have 112."], "adsorption_energy_eV": {"reaction": "CH3NCH2(g) → CH3NCH2*", "rev-vdW-DF2": -1.72, "r²SCAN+rVV10": -1.78, "optB88-vdW": -1.66, "RPBE": -0.65, "range": "1.13 eV, 78% of their mean size (0.12 eV without RPBE)", "signs": "agree"}, "formation_energy_eV": {"reaction": "2 CH4(g) + NH3(g) → CH3NCH2* + 3 H2(g)", "rev-vdW-DF2": 1.38, "r²SCAN+rVV10": 1.71, "optB88-vdW": 1.39, "RPBE": 2.67, "range": "1.29 eV, 72% of their mean size (0.33 eV without RPBE)", "signs": "agree"}, "desorption": {"about": "Whole, by detailed balance with an ideal gas, assuming that every collision sticks with no barrier, on 15 sites a nm². It may react sooner. The adsorbate's atoms vibrate harmonically on a rigid slab, with imaginary modes and those under 50 cm⁻¹ raised to that, which understates the entropy of what is loosely bound.", "°C": [200, 300, 400], "rev-vdW-DF2_zero_point_change_on_adsorbing_eV": 0.04, "free_energy_of_adsorption_at_10_Pa_eV": {"rev-vdW-DF2": [-0.36, -0.08, 0.19], "r²SCAN+rVV10": [-0.41, -0.13, 0.14], "optB88-vdW": [-0.29, -0.01, 0.26], "RPBE": [0.72, 1.0, 1.27]}, "log10_rate_constant_per_s": {"rev-vdW-DF2": [0.3, 3.3, 5.5], "r²SCAN+rVV10": [-0.3, 2.9, 5.1], "optB88-vdW": [1.0, 3.9, 6.0], "RPBE": [11.7, 12.8, 13.5], "range": [12.0, 9.9, 8.4], "range_without_RPBE": [1.3, 1.0, 0.9]}}, "in_rev-vdW-DF2": {"bonded": "C to 2 Ti; H to 1 Ti; N to 1 Si and 1 Ti", "bonds_to_the_slab_Å": {"C1–Ti(s)": [2.28, 2.39], "H2–Ti(s)": [2.11], "N4–Si(s)": [1.87], "N4–Ti(s)": [2.12]}, "own_bonds_Å": {"C1–H2": 1.13, "C1–H3": 1.1, "C1–N4": 1.43, "N4–C5": 1.47, "C5–H6": 1.1, "C5–H7": 1.1, "C5–H8": 1.1}, "bader_charge_e": -1.09, "bader_charges_e": {"C1": -0.07, "H2": -0.02, "H3": 0.03, "N4": -1.4, "C5": 0.32, "H6": 0.02, "H7": 0.03, "H8": 0.01}, "work_function_eV": {"clean": 4.59, "with_it": 3.95}, "d_band_centre_of_the_bonded_atoms_when_clean_eV": 1.05, "largest_move_of_a_slab_atom_Å": 0.24, "wavenumbers_cm-1": "123 142 193 274 292 370 392 511 621 905 1029 1066 1104 1144 1199 1371 1395 1428 1436 2620 2917 2972 2986 3018", "poses_and_their_eV_above_it_on_the_structures_mesh": [["C to 2 Ti; H to 1 Ti; N to 1 Si and 1 Ti", 0.0], ["C to 2 Ti; H to 1 Ti; N to 1 Si and 1 Ti", 0.07], ["C to 1 Si and 2 Ti; H to 1 Ti; N to 1 Ti", 0.12], ["C to 1 Si and 1 Ti; N to 1 Ti", 0.26], ["C to 1 Si; N to 2 Ti", 0.35]], "structure_Å": "C1 0.00 0.00 1.20; H2 -0.86 -0.73 1.32; H3 0.79 -0.30 1.91; N4 -0.39 1.37 1.30; C5 -0.26 2.11 2.55; H6 0.75 1.97 2.97; H7 -0.41 3.18 2.36; H8 -1.01 1.76 3.28; Ti(s) -0.93 -0.96 -0.78; Ti(s) 0.94 1.37 -0.36; Si(s) -1.76 1.49 0.04"}, "run_times": ["a search for a fragment's poses with the learned potential PET-MAD (72 atoms): 295 s on 16 vCPUs (AMD EPYC).", "relaxations with a learned potential, and not DFT (72 atoms): 22 s on one shared H100.", "rev-vdW-DF2 relaxation of a slab, 6 runs (64 to 72 atoms): 52 to 198 s each on 16 vCPUs (AMD EPYC, Intel Xeon).", "rev-vdW-DF2 single point on a slab, with a search for lower electronic states, 3 runs (64 to 72 atoms): 60 to 360 s each on 16 vCPUs (AMD EPYC, Intel Xeon).", "r²SCAN+rVV10 single point on a slab, with a search for lower electronic states, 2 runs (64 to 72 atoms): 165 to 346 s each on 16 vCPUs (Intel Xeon).", "optB88-vdW single point on a slab, with a search for lower electronic states, 2 runs (64 to 72 atoms): 50 to 72 s each on 16 vCPUs (Intel Xeon).", "RPBE single point on a slab, with a search for lower electronic states, 2 runs (64 to 72 atoms): 32 to 77 s each on 16 vCPUs (Intel Xeon).", "rev-vdW-DF2 force constants of an adsorbate by finite differences in the DFT code, 2 runs (72 atoms): 234 to 338 s each on 16 vCPUs (AMD EPYC, Intel Xeon)."]}